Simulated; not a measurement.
{"formula": "Y3Pt5", "space_group": "Cmcm", "property": "Bader charges", "method": {"name": "r²SCAN, with Bader's analysis of the density", "program": "our DFT code", "known_error": "In our tests on over 100 crystals, our DFT code's and VASP's mean charges of an element differed by 0.01 e in the median, and by about 0.3 e at most, in perchlorates, where our DFT code's match a calculation with all the electrons."}, "notes": ["Sites are numbered by element in the order of the structure's list, and are given only where an element's atoms differ by 0.05 e or more.", "A Bader charge is not an oxidation state: in a salt it's usually smaller, and in an alloy it also counts how the atoms share the space.", "Our own script averages the atoms' charges, and gives any maximum of the density on a bond between two like atoms of a non-metal or metalloid to those atoms.", "Electrons between the atoms, as in an electride, count as an atom's unless the density has a maximum there.", "The values leave out spin–orbit coupling."], "structure": {"cell": {"a": 9.11, "b": 7.145, "c": 9.678}, "sites": [["Y", "4c", 0, 0.1248, 0.25], ["Y", "8e", 0.2981, 0, 0], ["Pt", "4c", 0, 0.5292, 0.25], ["Pt", "8f", 0, 0.1803, 0.5501], ["Pt", "8g", 0.225, 0.7859, 0.25]], "relaxed_in": "r²SCAN", "starting_structure": "a calculated one from the Alexandria database"}, "values": {"mean_charges_e": {"Y": 1.81, "Pt": -1.09}, "charges_of_unlike_sites_e": {"Pt1": -0.9, "Pt2": -1.17, "Pt3": -1.1}, "mean_basin_volumes_Å3": {"Y": 13.8, "Pt": 23.2}}, "ground_state": {"method": "r²SCAN", "program": "our DFT code", "energy_above_hull_meV_per_atom": 9, "magnetic_order": "none"}, "run_times": {"this_property": ["Our DFT code, r²SCAN single point with Bader charges (16 atoms, 294 k-points): 22 s on 16 vCPUs (AMD EPYC)."]}}